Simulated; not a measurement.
{"formula": "MgFeAlO4", "space_group": "Imma", "property": "magnetic ordering temperature, exchange couplings and magnons", "method": {"name": "r²SCAN+U (U = 2.5 eV on Fe) fit to collinear orders' energies, with a classical Monte Carlo", "program": "The DFT code and UppASD 6.0.2", "known_error": "On oxides and fluorides with a U it was mostly too low, and came within a quarter of the measured ordering temperature for 7 of 9 in our first test but only 1 of 11 in a second, where it gave 0.1 to 2 times the measured one, and it was far too high for a ferromagnetic iodide."}, "notes": ["The couplings are from the energies of collinear orders, with the relaxed crystal held. 15 runs were made, in cells of up to 28 atoms. The k-meshes have 32 to 64 points.", "The magnons are from linear spin-wave theory without anisotropy.", "The Curie–Weiss temperature is much rougher than an ordering temperature, and can have the wrong sign where couplings compete.", "A coupling's neighbours are the number of such pairs that an atom of its first site has, on average.", "With the same couplings, quantum spins S would have mean-field and Curie–Weiss temperatures (S + 1)/S times as large as these classical ones.", "With a U the couplings and magnons may still be too strong. Classical spins order too low, which can hide that in the temperature.", "The remaining notes are on the crystal's structure and ground state.", "In our tests on oxides, the gap in r²SCAN with a U missed measured ones by 0.5 eV on average, and was about as often too wide as too narrow.", "r²SCAN+U can choose the wrong magnetic order, or give one to a crystal that really has none."], "caution": "Some of these results are doubtful; see the notes after them.", "values": {"neel_temperature_K": 20, "mean_field_temperature_K": 37, "curie_weiss_temperature_K": -109, "model_keeps_the_order": true, "magnon_bandwidth_meV": 7.3, "fastest_magnon_speed_km_per_s": 3.0, "slowest_magnon_speed_km_per_s": 0.65, "mean_spins_with_what_they_induce_μB": {"Fe": 5.0}, "chief_couplings": [{"pair": "Fe–Fe", "distance_Å": 3.5, "neighbours": 2, "spins": "opposed", "J_meV": -1.82}, {"pair": "Fe–Fe", "distance_Å": 3.62, "neighbours": 2, "spins": "parallel", "J_meV": -1.22}, {"pair": "Fe–Fe", "distance_Å": 5.78, "neighbours": 2, "spins": "parallel", "J_meV": -1.51}, {"pair": "Fe–Fe", "distance_Å": 5.81, "neighbours": 8, "spins": "opposed", "J_meV": -1.89}, {"pair": "Fe–Fe", "distance_Å": 5.81, "neighbours": 2, "spins": "parallel", "J_meV": -1.87}, {"pair": "Fe–Fe", "distance_Å": 6.72, "neighbours": 2, "spins": "parallel", "J_meV": -0.04}, {"pair": "Fe–Fe", "distance_Å": 6.76, "neighbours": 4, "spins": "opposed", "J_meV": -0.01}]}, "structure": {"cell": {"a": 5.781, "b": 5.815, "c": 8.246}, "sites": [["Mg", "4a", 0, 0, 0], ["Fe", "4e", 0, 0.25, 0.618], ["Al", "4c", 0.25, 0.25, 0.25], ["O", "8h", 0, 0.0257, 0.2488], ["O", "8i", 0.2423, 0.25, 0.0203]], "relaxed_in": "r²SCAN+U (U = 2.5 eV on Fe)", "starting_structure": "a calculated one from the Alexandria database"}, "ground_state": {"method": "r²SCAN+U", "program": "dft", "energy_above_hull_meV_per_atom": 31, "magnetic_order": "antiferromagnetic"}, "notes_on_the_results": {"notes": ["They are fitted to E = −Σ J e·e over pairs of unit vectors, so a positive J favours parallel spins. There are 7 couplings, out to 6.8 Å, which take in those of longer bonds. The fit misses the energies by 0.02 meV per spin, where those energies span 19 meV per spin.", "All of one atom's couplings add up to: Fe +9.52 meV. In such a sum each counts as positive where it favours this order. In the model, parallel spins lie 19 meV per spin above this order, with the structure held.", "In the model this order is stable against every small turn, so no spiral, canting or other order lies lower.", "Couplings that oppose this order cancel 49% of those that favour it. The Monte Carlo's figure is sensitive to errors in that share."]}, "run_times": {"this_property": ["r²SCAN+U single point, 14 runs (spin-polarised): from 16 s (14 atoms, 4×4×4 k-mesh) to 55 s (28 atoms, 36 k-points) on 4 vCPUs (Intel Xeon), summing to 8.0 min.", "r²SCAN+U single point (28 atoms, 32 k-points, spin-polarised): 8 s on 16 vCPUs (AMD EPYC).", "UppASD, classical Heisenberg Monte Carlo temperature scan with the model's ground state and spin waves (4 spins and 44 couplings per cell, supercells of some thousands of spins): 36 s on 16 vCPUs (AMD EPYC).", "Together these used 44 vCPU-minutes."]}}